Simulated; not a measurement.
{"formula": "C10H12I8N2Te", "space_group": "C2/c", "property": "band gap", "method": {"name": "HSE06, without phonons or spin–orbit coupling, but for the values that name the coupling", "program": "dft", "known_error": "In our tests on 150 semiconductors to which it gave 1 to 4 eV, HSE06 missed the measured gap by 0.3 eV on average, and was up to about 1 eV too narrow in ionic ones."}, "notes": ["HSE06's band edges were sought on its k-mesh, at points where the ground state's bands lie at or near their edges, and where its own levels pointed to a narrower gap. So a place that symmetry doesn't fix is usually taken from those bands, and is only rough.", "The change that spin–orbit coupling makes to the gap is from HSE06 made self-consistent with it.", "HSE06's band edges weren't searched for again with the coupling, so its gap with that may really be narrower.", "In our tests on 16 gaps under 4 eV, HSE06 with the coupling was 0.2 eV narrower than measured on average, and it can be 1 eV narrower in an ionic crystal.", "Coordinates of k are in the reciprocal axes of the conventional cell."], "caution": "The crystal's structure or ground state is in some doubt; see the notes after the results.", "structure": {"cell": {"a": 18.178, "b": 10.012, "c": 14.674, "beta": 107.21}, "sites": [["C", "8f", 0.0534, 0.1934, 0.1163], ["C", "8f", 0.0929, 0.0751, 0.1422], ["C", "8f", 0.1691, 0.3065, 0.124], ["C", "8f", 0.1724, 0.0738, 0.1601], ["C", "8f", 0.2109, 0.1905, 0.1505], ["H", "8f", -0.0083, 0.2037, 0.1014], ["H", "8f", 0.0632, 0.3924, 0.0905], ["H", "8f", 0.0613, -0.0143, 0.1483], ["H", "8f", 0.1939, 0.4019, 0.1144], ["H", "8f", 0.2041, -0.0186, 0.1806], ["H", "8f", 0.2274, 0.3077, 0.8372], ["N", "8f", 0.0925, 0.3044, 0.1085], ["Te", "4e", 0, 0.6688, 0.25], ["I", "8f", 0.0917, 0.3288, 0.615], ["I", "8f", 0.1, 0.4664, 0.3583], ["I", "8f", 0.1037, 0.1193, 0.8735], ["I", "8f", 0.2041, 0.1416, 0.4522]], "relaxed_in": "r²SCAN+rVV10", "starting_structure": "a measured one from the Crystallography Open Database"}, "values": {"band_gap_eV": 1.53, "gap_type": "direct", "valence_top_at": "near k = (0, 0.33, 0)", "conduction_bottom_at": "near k = (0, 0.33, 0)", "least_direct_gap_eV": 1.53, "band_gap_with_spin_orbit_eV": 1.33, "gap_type_with_spin_orbit": "indirect, but nearly direct", "least_direct_gap_with_spin_orbit_eV": 1.36}, "ground_state": {"method": "r²SCAN+rVV10", "program": "dft", "energy_above_hull_meV_per_atom": 137, "band_gap_eV": 1.23, "band_gap_with_spin_orbit_eV": 1.05, "magnetic_order": "none"}, "notes_on_the_results": {"notes": ["The remaining notes are on the crystal's structure and ground state.", "The ground state's band edges weren't searched for again with spin–orbit coupling, so its gap with that may be too wide."]}, "run_times": {"this_property": ["HSE06 single point with band energies, 2 runs (66 atoms, 4 k-points): 68 s (bands at 3 k-points) and 85 s (bands at 6 k-points) on 32 vCPUs (Intel Xeon).", "HSE06+SOC single point with band energies (66 atoms, 4 k-points, bands at 3 k-points): 13 min on 32 vCPUs (Intel Xeon).", "Together these used 8.4 vCPU-hours."]}}